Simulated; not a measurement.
{"series": "Ti(C2H5)F3* → Ti(C2H4)F3* + H*, on the clean faces of conductors", "what_changes": "the face", "about": "These values are gathered from the members' own records, and the series may have further members that aren't given here. A pair of members is compared in the methods that have both. The methods disagree on it if two put it in opposite orders, each by more than any stated margin, and it's otherwise too close to tell if one is within that margin. Signs are counted likewise. A percentage is null where the mean size is within the margin. Agreement between methods doesn't show that they're right.", "quantities": [{"quantity": "the reaction's energy, in eV", "methods_and_checks": ["Plane-wave PAW DFT. rev-vdW-DF2 made the structures and vibrations, from starts that learned potentials proposed, and r²SCAN+rVV10, optB88-vdW and RPBE are single points on those structures. optB88-vdW is close kin to rev-vdW-DF2, so their agreement shows little, and RPBE has no dispersion, so it binds large fragments too weakly. A star marks what is adsorbed. Each fragment is alone in its cell on a clean face, where a film that grows is crowded and rough. Energies are electronic, with no zero-point energy unless they say so. Against 9 binding energies of H, O and small molecules on Ru, Rh and Ir, derived from measurements, the mean absolute error was 0.33 eV (29% of the mean size) in rev-vdW-DF2, 0.49 (43%) in r²SCAN+rVV10, 0.33 (29%) in optB88-vdW and 0.29 (25%) in RPBE. In rev-vdW-DF2, all of them were too strong. RPBE's error is mostly that of NH₃ and two alkanes, which it binds too weakly or not at all. In rev-vdW-DF2, 7 differences between them of over 0.2 eV (0.61 on average) were 25% off, and 100% had the right sign. So rev-vdW-DF2 missed our pass mark (0.2 eV and 25%, with differences under 50% off and 85% right in sign). Trends between faces are barely tested. No measured case had a halogen, a precursor or a large ligand, or was on Mo or a compound. In all 26 whole reactions that were checked against tabulated enthalpies (of metal halides, carbonyls and RuO₄), all four methods put the way from the gaseous precursor to the film too far uphill, by a mean 1.6 to 1.9 eV a molecule (47% to 57% of the mean size). Their spread doesn't show this error, and how it's shared among the steps is unknown."], "members": [{"member": "Al₃Ti(110)", "rev-vdW-DF2": 0.43, "r²SCAN+rVV10": 0.45, "optB88-vdW": 0.44, "RPBE": 0.6}, {"member": "γ-TiAl(110)", "rev-vdW-DF2": 0.18, "r²SCAN+rVV10": 0.26, "optB88-vdW": 0.19, "RPBE": 0.4}], "agreement": {"margin": 0.05, "all methods but RPBE": {"on_each_member's_sign": {"agree": 2, "disagree": 0}, "on_each_pair's_order": {"agree": 1, "disagree": 0}}, "all methods": {"on_each_member's_sign": {"agree": 2, "disagree": 0}, "on_each_pair's_order": {"agree": 1, "disagree": 0}}, "r²SCAN+rVV10 against rev-vdW-DF2": {"on_each_member's_sign": {"agree": 2, "disagree": 0}, "on_each_pair's_order": {"agree": 1, "disagree": 0}, "mean_difference": 0.05, "mean_absolute_difference_as_percent_of_the_mean_size": 16.4, "mean_absolute_difference_in_changes_between_members_as_percent_of_their_mean_size": 24.0}, "optB88-vdW against rev-vdW-DF2": {"on_each_member's_sign": {"agree": 2, "disagree": 0}, "on_each_pair's_order": {"agree": 1, "disagree": 0}, "mean_difference": 0.01, "mean_absolute_difference_as_percent_of_the_mean_size": 3.3, "mean_absolute_difference_in_changes_between_members_as_percent_of_their_mean_size": 0.0}, "RPBE against rev-vdW-DF2": {"on_each_member's_sign": {"agree": 2, "disagree": 0}, "on_each_pair's_order": {"agree": 1, "disagree": 0}, "mean_difference": 0.195, "mean_absolute_difference_as_percent_of_the_mean_size": 63.9, "mean_absolute_difference_in_changes_between_members_as_percent_of_their_mean_size": 20.0}}}, {"quantity": "the barrier, as the rise from the reactants to the highest of them, the top and the products, in eV", "methods_and_checks": ["Plane-wave PAW DFT. rev-vdW-DF2 made the structures and vibrations, from starts that learned potentials proposed, and r²SCAN+rVV10, optB88-vdW and RPBE are single points on those structures. optB88-vdW is close kin to rev-vdW-DF2, so their agreement shows little, and RPBE has no dispersion, so it binds large fragments too weakly. A star marks what is adsorbed. Each fragment is alone in its cell on a clean face, where a film that grows is crowded and rough. Energies are electronic, with no zero-point energy unless they say so. Against 15 barriers of small molecules on Ru, Rh, Ir and NiAl, derived from measurements (three are those of functionals that match molecular beams, one of them RPBE), the mean absolute error was 0.41 eV (46% of the mean size) in rev-vdW-DF2, 0.50 (55%) in r²SCAN+rVV10, 0.35 (39%) in optB88-vdW and 0.16 (18%) in RPBE. On average rev-vdW-DF2 put the 7 from the gas 0.56 eV (77%) too low, the 5 splittings on the surface 0.29 eV (31%) too low and the 3 recombinations 0.28 eV (22%) too high. In rev-vdW-DF2, 29 differences between them of over 0.2 eV (0.87 on average) were 58% off, and 86% had the right sign. So rev-vdW-DF2 missed our pass mark (0.2 eV and 25%, with differences under 50% off and 85% right in sign). RPBE met it. Trends between faces are barely tested. No measured case had a halogen, a precursor or a large ligand, or was on Mo or a silicide. In all 26 whole reactions that were checked against tabulated enthalpies (of metal halides, carbonyls and RuO₄), all four methods put the way from the gaseous precursor to the film too far uphill, by a mean 1.6 to 1.9 eV a molecule (47% to 57% of the mean size). Their spread doesn't show this error, and how it's shared among the steps is unknown."], "members": [{"member": "Al₃Ti(110)", "rev-vdW-DF2": 0.76, "r²SCAN+rVV10": 0.76, "optB88-vdW": 0.76, "RPBE": 0.68}, {"member": "γ-TiAl(110)", "rev-vdW-DF2": 0.74, "r²SCAN+rVV10": 0.8, "optB88-vdW": 0.74, "RPBE": 0.71}], "agreement": {"margin": 0.05, "all methods but RPBE": {"on_each_member's_sign": {"agree": 2, "disagree": 0}, "on_each_pair's_order": {"agree": 0, "disagree": 0, "too_close_to_tell": 1}}, "all methods": {"on_each_member's_sign": {"agree": 2, "disagree": 0}, "on_each_pair's_order": {"agree": 0, "disagree": 0, "too_close_to_tell": 1}}, "r²SCAN+rVV10 against rev-vdW-DF2": {"on_each_member's_sign": {"agree": 2, "disagree": 0}, "on_each_pair's_order": {"agree": 0, "disagree": 0, "too_close_to_tell": 1}, "mean_difference": 0.03, "mean_absolute_difference_as_percent_of_the_mean_size": 4.0, "mean_absolute_difference_in_changes_between_members_as_percent_of_their_mean_size": null}, "optB88-vdW against rev-vdW-DF2": {"on_each_member's_sign": {"agree": 2, "disagree": 0}, "on_each_pair's_order": {"agree": 0, "disagree": 0, "too_close_to_tell": 1}, "mean_difference": 0.0, "mean_absolute_difference_as_percent_of_the_mean_size": 0.0, "mean_absolute_difference_in_changes_between_members_as_percent_of_their_mean_size": null}, "RPBE against rev-vdW-DF2": {"on_each_member's_sign": {"agree": 2, "disagree": 0}, "on_each_pair's_order": {"agree": 0, "disagree": 0, "too_close_to_tell": 1}, "mean_difference": -0.055, "mean_absolute_difference_as_percent_of_the_mean_size": 7.3, "mean_absolute_difference_in_changes_between_members_as_percent_of_their_mean_size": null}}}]}